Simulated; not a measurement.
{"fragment": "CH3C(CH3)C(CH3)CH3", "formula": "C6H12", "face": "RuAl(110)", "about": "Part of a network of reactions for the thermal atomic layer deposition of RuAl on itself. The slab was cut from the crystal at rev-vdW-DF2's lattice (a = 2.993 Å), and is 6.3 Å thick, with its lowest 50% of atoms held and Al and Ru outermost. In rev-vdW-DF2 its surface energy is 42% above that of the lowest face that was tried, (100), at chemical potentials midway between those of the film's equilibria with its two neighbouring solids. In rev-vdW-DF2's tests of this slab with Cl, CO and an adatom, a finer k-mesh than the energies' moved an energy of adsorption by up to 0.007 eV (0.4%), a wider cell (where the site was the same) by 0.01 eV (0.6%), and more held layers by 0.05 eV (2.7%), where the percentages are of those energies' mean size. The clean slab has no moment in rev-vdW-DF2, but r²SCAN+rVV10 has a magnetic state that is 1 meV an atom lower, which isn't used.", "method": "Plane-wave PAW DFT. rev-vdW-DF2 made the structures and vibrations, from starts that learned potentials proposed, and r²SCAN+rVV10, optB88-vdW and RPBE are single points on those structures. optB88-vdW is close kin to rev-vdW-DF2, so their agreement shows little, and RPBE has no dispersion, so it binds large fragments too weakly. A star marks what is adsorbed. Each fragment is alone in its cell on a clean face, where a film that grows is crowded and rough. Energies are electronic, with no zero-point energy unless they say so. The slab is Al32Ru32, with its lowest 32 atoms held, in a cell of 1.01 nm² by 22.5 Å, with a dipole correction. Its k-mesh is 2×2 shifted for structures and 3×3 for energies, which are extrapolated from a Gaussian smearing of 0.2 eV. Each energy had a search for lower electronic states. rev-vdW-DF2's also tested for a magnet, and the other methods have spin only where it found one. Free molecules and solids were relaxed in rev-vdW-DF2 too, in cells and meshes of their own, and each method has one cutoff for them and the slab. Atoms count as bonded within 1.22 times the sum of their covalent radii plus 0.1 Å, and hollows of different stacking aren't told apart. Wavenumbers are with the slab held still, so by the reduced mass the stretch of a bond to one of its atoms is too low, by up to about half where that atom is much the lighter.", "search": "The learned potential PET-MAD relaxed 112 starts, which were made by docking it at random sites. It then tried 96 changes to the lowest. Another learned potential relaxed 144 more starts. DFT relaxed 4 of the proposed structures.", "known_errors": ["Against 9 binding energies of H, O and small molecules on Ru, Rh and Ir, derived from measurements, the mean absolute error was 0.33 eV (29% of the mean size) in rev-vdW-DF2, 0.49 (43%) in r²SCAN+rVV10, 0.33 (29%) in optB88-vdW and 0.29 (25%) in RPBE. In rev-vdW-DF2, all of them were too strong. RPBE's error is mostly that of NH₃ and two alkanes, which it binds too weakly or not at all. In rev-vdW-DF2, 7 differences between them of over 0.2 eV (0.61 on average) were 25% off, and 100% had the right sign. So rev-vdW-DF2 missed our pass mark (0.2 eV and 25%, with differences under 50% off and 85% right in sign). Trends between faces are barely tested. No measured case had a halogen, a precursor or a large ligand, or was on Mo or a compound.", "A random 75 early fragments were searched again, about three times as hard and from another seed. In rev-vdW-DF2 that found a state over 0.1 eV lower (3% of a mean formation energy) in 6 of them, by at most 0.8 eV. The larger ones among them had had about 50 to 65 starts on PET-MAD, where later ones have 112."], "adsorption_energy_eV": {"reaction": "CH3C(CH3)C(CH3)CH3(g) → CH3C(CH3)C(CH3)CH3*", "rev-vdW-DF2": -1.18, "r²SCAN+rVV10": -1.35, "optB88-vdW": -1.16, "RPBE": 0.38, "range": "1.73 eV, 170% of their mean size (0.19 eV without RPBE)", "signs": "differ, but only by RPBE's"}, "formation_energy_eV": {"reaction": "6 CH4(g) → CH3C(CH3)C(CH3)CH3* + 6 H2(g)", "rev-vdW-DF2": 3.3, "r²SCAN+rVV10": 3.7, "optB88-vdW": 3.31, "RPBE": 5.62, "range": "2.32 eV, 58% of their mean size (0.40 eV without RPBE)", "signs": "agree"}, "desorption": {"about": "Whole, by detailed balance with an ideal gas, assuming that every collision sticks with no barrier, on 15 sites a nm². It may react sooner. The adsorbate's atoms vibrate harmonically on a rigid slab, with imaginary modes and those under 50 cm⁻¹ raised to that, which understates the entropy of what is loosely bound.", "°C": [200, 300, 400], "rev-vdW-DF2_zero_point_change_on_adsorbing_eV": -0.01, "free_energy_of_adsorption_at_10_Pa_eV": {"rev-vdW-DF2": [0.24, 0.54, 0.84], "r²SCAN+rVV10": [0.07, 0.37, 0.67], "optB88-vdW": [0.27, 0.57, 0.87]}, "log10_rate_constant_per_s": {"rev-vdW-DF2": [6.5, 8.7, 10.2], "r²SCAN+rVV10": [4.7, 7.1, 8.9], "optB88-vdW": [6.8, 8.9, 10.4], "range": [2.1, 1.8, 1.5]}, "unbound_at_this_structure_or_too_weakly_bound_for_a_rate_in": ["RPBE"]}, "in_rev-vdW-DF2": {"bonded": "C to 1 Ru (×2)", "bonds_to_the_slab_Å": {"C5–Ru(s)": [2.27], "C10–Ru(s)": [2.27]}, "own_bonds_Å": {"C1–C5": 1.52, "C5–C6": 1.52, "C5–C10": 1.44, "C10–C11": 1.52, "C10–C15": 1.52}, "bader_charge_e": -0.26, "bader_charges_e": {"C1": 0.01, "C5": -0.1, "C6": 0.01, "C10": -0.1, "C11": 0.01, "C15": 0.01}, "work_function_eV": {"clean": 4.91, "with_it": 4.14}, "d_band_centre_of_the_bonded_atoms_when_clean_eV": -0.83, "largest_move_of_a_slab_atom_Å": 0.27, "wavenumbers_cm-1": "62 70 75 173 199 202 209 258 266 294 299 356 375 412 413 447 528 672 860 909 926 935 953 978 1023 1025 1090 1124 1191 1321 1327 1351 1353 1364 1383 1387 1417 1419 1430 1432 1436 1464 2620 2631 2876 2878 2881 2883 2941 2942 2996 2997 3044 3044", "poses_and_their_eV_above_it_on_the_structures_mesh": [["C to 1 Ru (×2)", 0.0], ["no bond to the slab", 0.21], ["C to 1 Ru (×4); H to 1 Ru (×2)", 0.38]], "structure_Å": "C1 0.00 0.00 2.94; H2 0.00 -0.07 4.04; H3 0.08 1.07 2.69; H4 -0.98 -0.34 2.58; C5 1.19 -0.78 2.39; C6 2.47 -0.04 2.75; H7 3.39 -0.63 2.62; H8 2.58 0.92 2.17; H9 2.44 0.30 3.81; C10 1.16 -2.22 2.39; C11 -0.12 -2.96 2.75; H12 -0.22 -3.92 2.16; H13 -1.03 -2.37 2.62; H14 -0.09 -3.31 3.80; C15 2.35 -3.00 2.93; H16 2.35 -2.93 4.04; H17 3.33 -2.66 2.58; H18 2.28 -4.07 2.68; Ru(s) 1.18 -1.49 0.24"}, "run_times": ["a search for a fragment's poses with the learned potential PET-MAD (82 atoms): 539 s on 16 vCPUs (AMD EPYC).", "relaxations with a learned potential, and not DFT (82 atoms): 33 s on one shared H100.", "rev-vdW-DF2 relaxation of a slab, 5 runs (64 to 82 atoms): 22 to 305 s each on 16 vCPUs (AMD EPYC, Intel Xeon).", "rev-vdW-DF2 single point on a slab, with a search for lower electronic states, 3 runs (64 to 82 atoms): 40 to 566 s each on 16 vCPUs (AMD EPYC, Intel Xeon).", "r²SCAN+rVV10 single point on a slab, with a search for lower electronic states, 2 runs (64 to 82 atoms): 60 to 168 s each on 16 vCPUs (AMD EPYC, Intel Xeon).", "optB88-vdW single point on a slab, with a search for lower electronic states, 2 runs (64 to 82 atoms): 34 to 61 s each on 16 vCPUs (AMD EPYC, Intel Xeon).", "RPBE single point on a slab, with a search for lower electronic states, 2 runs (64 to 82 atoms): 22 to 66 s each on 16 vCPUs (Intel Xeon).", "rev-vdW-DF2 force constants of an adsorbate by finite differences in the DFT code, 3 runs (82 atoms): 642 to 1,258 s each on 16 vCPUs (Intel Xeon)."]}